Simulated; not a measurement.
{"formula": "HfSnO4", "space_group": "I-4m2", "property": "core-level binding energy in X-ray photoemission", "of": {"line": "Hf 4f7/2"}, "method": {"name": "HSE06 without the valence electrons' spin–orbit coupling, with a core electron taken out of one atom in a supercell of 54 atoms, and the valence electrons relaxed (ΔSCF)", "program": "dft", "known_error": "In our tests without moments, this calculation in HSE06 put 15 measured lines of elements past Ti too low by 0.4 to 2.8 eV, so only differences between one element's crystals should be set against measurements."}, "notes": ["The hole leaves the supercell charged. The DFT code adds 0.60 eV for its periodic images, with the electrons' permittivity of 3.8 that it gives in r²SCAN.", "Counted from the valence band's top, an energy tells as much of that top as of the atom's charge, and a spectrum that is counted from the Fermi level would lie higher.", "The energies are the calculation's own, with no measured line to set their scale. In the supercell, the DFT code's search for a lower state of the electrons was off. Satellites, vibrations and surfaces are left out.", "The remaining notes are on the crystal's structure and ground state.", "The gap in r²SCAN is typically 20 to 30% too narrow, by our tests."], "values": {"binding_energy_from_the_valence_band_top_eV": 13.27, "counted_from": "the valence band's top"}, "structure": {"cell": {"a": 3.962, "c": 10.615}, "sites": [["Hf", "2a", 0, 0, 0], ["Sn", "2c", 0, 0.5, 0.25], ["O", "4e", 0, 0, 0.202], ["O", "4f", 0, 0.5, 0.0521]], "relaxed_in": "r²SCAN", "starting_structure": "a calculated one from the Alexandria database"}, "ground_state": {"method": "r²SCAN", "program": "dft", "energy_above_hull_meV_per_atom": 75, "magnetic_order": "none"}, "notes_on_the_results": {"notes": ["The same calculation in plain r²SCAN gives 14.53 eV. Part of that difference is the core's own, and alike in all of the element's crystals.", "The energies include +0.08 eV, by which a finer search of the k-points moves their zero in the ground state's own functional.", "The remaining notes are on the crystal's structure and ground state.", "Another structure of this formula, one from Alexandria in space group I4_1md, lies 26 meV per atom below the crystal."]}, "run_times": {"this_property": ["HSE06 single point (6 atoms, 72 k-points): 11 s on 16 vCPUs (Intel Xeon).", "r²SCAN DFPT permittivity and Born charges with their ground state (6 atoms, 128 k-points, further k-points of its own for the field's response): 11 s on 4 vCPUs (Intel Xeon).", "pydefect, image-charge correction: 2 s on 4 vCPUs (Intel Xeon).", "HSE06 ΔSCF core-level binding energy from a ground state and a spin-polarised core-hole run (54 atoms, 2×2×2 k-mesh): 14 min on 16 vCPUs (Intel Xeon).", "r²SCAN single point (6 atoms, 72 k-points): 4 s on 4 vCPUs (Intel Xeon).", "r²SCAN ΔSCF core-level binding energy from a ground state and a spin-polarised core-hole run (54 atoms, 2×2×2 k-mesh): 46 s on 16 vCPUs (Intel Xeon).", "Together these used 4.1 vCPU-hours."]}}